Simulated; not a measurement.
{"formula": "Na2ZnSiTe4", "space_group": "I-42m", "property": "refractive index and optical absorption", "method": {"name": "r²SCAN+rVV10 by independent particles, moved to HSE06's gap, without excitons, local fields, phonons or spin–orbit coupling", "program": "dft", "known_error": "In our tests on 54 crystals with direct gaps over 1.2 eV, it missed the refractive index measured below the gap by 3% on average, while Abbe numbers were about a quarter too high, and absorption near the edge was often only half the measured."}, "notes": ["If p, d or f levels of Te form a band edge, spin–orbit coupling mixes them, which can brighten a weak or forbidden transition, though not one that parity forbids, and can shrink the spread between polarisations.", "The onsets share the error of HSE06's gap. In our tests on 150 semiconductors to which it gave 1 to 4 eV, HSE06 missed the measured gap by 0.3 eV on average, and was up to about 1 eV too narrow in ionic ones.", "Coordinates of k are in the reciprocal axes of the conventional cell.", "The remaining notes are on the crystal's structure and ground state.", "Without spin–orbit coupling, a narrow gap in r²SCAN+rVV10 of a compound of Sb, Te, Hg or Tl can be too wide as well as too narrow."], "caution": "Some of these results are doubtful; see the notes after them.", "structure": {"cell": {"a": 8.121, "c": 6.765}, "sites": [["Na", "4c", 0, 0.5, 0], ["Zn", "2a", 0, 0, 0], ["Si", "2b", 0, 0, 0.5], ["Te", "8i", 0.1725, 0.1725, 0.2662]], "relaxed_in": "r²SCAN+rVV10", "starting_structure": "a calculated one, made by putting other elements into a structure from the Materials Project or the Crystallography Open Database and relaxing it with the learned potential PET-OMat"}, "values": {"refractive_index_at_long_wavelengths": 2.79, "electronic_permittivity": 7.79, "refractive_index_at_589_nm": 3.19, "refractive_index_at_589_nm_by_polarisation": {"across c": 3.04, "along c": 3.48}, "birefringence_at_long_wavelengths": 0.313, "birefringence_at_589_nm": 0.442, "abbe_number": null, "onset_of_direct_absorption_at_1_per_μm_eV": 2.03, "onset_above_band_gap_eV": 0.89, "onset_of_direct_absorption_at_10_per_μm_eV": 2.6, "direct_absorption_at_589_nm_per_μm": 1.2, "efficiency_of_an_ideal_solar_cell_0.5_μm_thick_by_direct_absorption_percent": 13.2}, "ground_state": {"method": "r²SCAN+rVV10", "program": "dft", "energy_above_hull_meV_per_atom": 29, "magnetic_order": "none"}, "notes_on_the_results": {"notes": ["Every transition is moved up by 0.38 eV, which makes the least direct gap 1.17 eV, as in HSE06. The band gap in HSE06 is 1.13 eV, and without phonons nothing is absorbed between the two.", "The transition across r²SCAN+rVV10's least direct gap, at the zone-boundary point k = (1, 0, 0), is forbidden or nearly so: its Kane energy 2|p|²/m is under 0.01 eV. The first transition at that point whose mean Kane energy is 1 eV or more lies 2.50 eV higher.", "Direct absorption that is under 1 per μm, but can still matter in a thick piece, begins at the least direct gap of 1.17 eV.", "Some polarisation reaches 1 per μm at 1.84 eV, and at 2.35 eV all of them do, a spread of 0.51 eV. By axis, it is first reached at 1.84 eV across c and 2.35 eV along c.", "Up to 8 eV, the mean ε₂, smoothed by 0.1 eV, has peaks of 11 at 4.3 eV and 13 at 5.2 eV.", "Light of 589 nm lies above the direct gap, so the index there is the real part of a complex one, which we haven't tested and which can change fast with the wavelength. The mean index rises by 0.4103 from 656 to 486 nm, for an Abbe number of 5.4, which doesn't count, since the crystal absorbs at or near those wavelengths.", "Sunlight (AM1.5G) offers 43.2 mA/cm² above the band gap of 1.13 eV, of which a film 500 nm thick on a mirror, with no reflection at its front, absorbs 17.6. With only the radiative loss of a perfect absorber with that gap, a film's efficiency would be 13.2%.", "Spin–orbit coupling, which is left out, narrows the band gap by 0.09 eV, but hardly changes the least direct one."]}, "run_times": {"this_property": ["HSE06 single point with band energies (8 atoms, 4×4×4 k-mesh, bands at 2 k-points): 32 s on 16 vCPUs (Intel Xeon).", "r²SCAN+rVV10 single point with independent-particle optics (8 atoms, 144 k-points, 72-point k-mesh for the optics, 90 bands, k·p interpolation between the k-points): 36 s on 4 vCPUs (Intel Xeon).", "r²SCAN+rVV10 single point with independent-particle optics (8 atoms, 144 k-points, 1 k-point for the optics, 13 empty bands): 23 s on 4 vCPUs (Intel Xeon).", "Together these used 12 vCPU-minutes."]}}